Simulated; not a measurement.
{"formula": "MgIr", "space_group": "Cmmm", "property": "plasma frequency and Fermi velocity", "method": {"name": "r²SCAN", "program": "The DFT code and BoltzTraP2 26.3.1", "known_error": "In our tests on 28 metals, its plasma frequencies missed the measured ones by 13% in the median and were mostly too high, most of all in the magnets Fe and FeSn, at 1.7 and 2.6 times the measured."}, "notes": ["BoltzTraP2 interpolated the bands from 390 irreducible k-points. The sums over the Fermi surface are at 300 K, without spin–orbit coupling. The plasma frequency is Drude's, unscreened. All electrons are taken to have one mean free path λ, which isn't calculated. Correlations that make electrons heavier are left out."], "caution": "The crystal's structure or ground state is in some doubt; see the notes after the results.", "structure": {"cell": {"a": 3.021, "b": 13.687, "c": 4.379}, "sites": [["Mg", "2a", 0, 0, 0], ["Mg", "4j", 0, 0.1568, 0.5], ["Ir", "2c", 0.5, 0, 0.5], ["Ir", "4i", 0, 0.3276, 0]], "relaxed_in": "r²SCAN", "starting_structure": "a calculated one from the Alexandria database"}, "values": {"plasma_frequency_eV": 4.19, "rms_fermi_velocity_1e5_m_per_s": 6.07, "resistivity_times_mean_free_path_1e-16_ohm_m2": 18.4, "lowest_plasma_frequency_eV": 3.23, "highest_plasma_frequency_eV": 5.3, "resistivity_times_mean_free_path_along_best_axis_1e-16_ohm_m2": 12.6, "resistivity_times_mean_free_path_along_worst_axis_1e-16_ohm_m2": 24.4}, "ground_state": {"method": "r²SCAN", "program": "dft", "energy_above_hull_meV_per_atom": 92, "magnetic_order": "none"}, "notes_on_the_results": {"notes": ["The plasma frequency is 5.30 eV along a, 3.76 along c and 3.23 along b, with a root mean square of 4.19. On their own k-mesh, these sums have 0.27 states per eV and atom at the Fermi level.", "The resistivity times λ is 12.6 × 10⁻¹⁶ Ω m² along a, 23.4 along c and 24.4 along b, with a harmonic mean of 18.4.", "The remaining notes are on the crystal's structure and ground state.", "The crystal lies 92 meV per atom above another structure of this formula, one from the Materials Project in space group Cmce."]}, "run_times": {"this_property": ["r²SCAN single point with band energies, 2 runs (6 atoms, 560 k-points): 14 s (bands at 168 k-points) and 20 s (bands at 320 k-points) on 4 vCPUs (Intel Xeon).", "r²SCAN single point with band energies (6 atoms, 560 k-points, bands at 390 k-points): 6 s on 16 vCPUs (Intel Xeon).", "BoltzTraP2, band interpolation and Boltzmann transport, 2 runs (6 atoms, 5 bands): 8 s (390 irreducible k-points) and 9 s (168 irreducible k-points) on 4 vCPUs (AMD EPYC).", "Together these used 5.0 vCPU-minutes."]}}